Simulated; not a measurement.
{"formula": "Rb3MnO4", "space_group": "C2", "property": "electric field gradients and quadrupole couplings", "method": {"name": "r²SCAN+U (U = 1.7 eV on Mn)", "program": "dft", "known_error": "In our tests on 74 crystals, none a known magnet or with a U, 83 quadrupole couplings lay typically 10% from the measured ones, but small ones can be far off, and in four salts with nearly degenerate d orbitals Fe's Mössbauer splittings were mostly 1.6 to 3 times too large."}, "notes": ["The gradients are for atoms at rest. Vzz is the tensor's principal value of largest size. A coupling is the size of eQVzz/h, for the isotope's tabulated quadrupole moment Q (Stone, IAEA, INDC(NDS)-0833, 2021). A site's number counts its element's sites in the structure's order.", "The gradients are those of the magnetic state, whose order, uneven filling of the orbitals or slight distortion can give a site a gradient or an asymmetry that the structure's symmetry forbids. Where it makes a site's atoms differ, the largest is given. An NQR line leaves out the hyperfine field of that order, which would split it.", "The remaining notes are on the crystal's structure and ground state.", "In our tests on oxides, the gap in r²SCAN with a U missed measured ones by 0.5 eV on average, and was about as often too wide as too narrow.", "r²SCAN+U can choose the wrong magnetic order, or give one to a crystal that really has none."], "caution": "The crystal's structure or ground state is in some doubt; see the notes after the results.", "structure": {"cell": {"a": 10.217, "b": 6.441, "c": 6.243, "beta": 125.93}, "sites": [["Rb", "2a", 0, 0, 0], ["Rb", "4c", 0.2407, 0.5032, 0.2496], ["Mn", "2b", 0, 0.4558, 0.5], ["O", "4c", 0.0319, 0.3008, 0.7462], ["O", "4c", 0.1657, 0.6032, 0.6125]], "relaxed_in": "r²SCAN+U (U = 1.7 eV on Mn)", "starting_structure": "a calculated one from the Open Quantum Materials Database"}, "values": {"sites": {"Rb1": {"Vzz_1e21_V_per_m2": -4.21, "asymmetry": 0.02, "isotope": "87Rb", "quadrupole_coupling_size_MHz": 13.6, "highest_NQR_line_MHz": 6.79}, "Rb2": {"Vzz_1e21_V_per_m2": 7.16, "asymmetry": 0.46, "isotope": "87Rb", "quadrupole_coupling_size_MHz": 23.1, "highest_NQR_line_MHz": 11.9}, "Mn": {"Vzz_1e21_V_per_m2": -0.69, "asymmetry": 0.25, "Vzz_axis": "at 54° to its shortest bond (to O)", "isotope": "55Mn", "quadrupole_coupling_size_MHz": 5.47, "highest_NQR_line_MHz": 1.62}, "O1": {"Vzz_1e21_V_per_m2": 7.38, "asymmetry": 0.01, "isotope": "17O", "quadrupole_coupling_size_MHz": 4.57, "highest_NQR_line_MHz": 1.37}, "O2": {"Vzz_1e21_V_per_m2": 6.99, "asymmetry": 0.11, "isotope": "17O", "quadrupole_coupling_size_MHz": 4.33, "highest_NQR_line_MHz": 1.3}}}, "ground_state": {"method": "r²SCAN+U", "program": "dft", "energy_above_hull_meV_per_atom": 56, "magnetic_order": "ferromagnetic", "kind_of_order_is_decided_in_this_method": false}, "notes_on_the_results": {"notes": ["By Löwdin's projections, Mn's d orbitals hold 5.10 electrons, and dxy + dx²−y² − (dxz + dyz)/2 − dz² is −0.01, with z along the axis of Vzz. These counts move charge from anions to cations, so they compare only between sites with like neighbours, and to about 0.03 electron. A positive imbalance makes Vzz more positive, but uneven p orbitals, which aren't counted, often outweigh it.", "The remaining notes are on the crystal's structure and ground state.", "The crystal lies 56 meV per atom above another structure of this formula, one built by analogy with a form of Rb₃CrO₄, in space group Pnma.", "The magnetic order is undecided, since the lowest states are too close to rank with confidence.", "The gap depends on the order: in r²SCAN+U and on the same k-points, another state, with opposed spins and no net moment, has a gap that is 0.12 eV wider.", "The electrons with a U may settle in several states, and this is the lowest that a search found in this cell."]}, "run_times": {"this_property": ["r²SCAN+U single point with electric field gradients (8 atoms, 6×6×6 k-mesh, spin-polarised): 79 s on 4 vCPUs (Intel Xeon).", "r²SCAN+U single point (8 atoms, 6×6×6 k-mesh, spin-polarised): 76 s on 4 vCPUs (Intel Xeon).", "Together these used 10 vCPU-minutes."]}}